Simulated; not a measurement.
{"formula": "YPd2F11", "space_group": "I4/mcm", "property": "spin–orbit splittings at the band edges", "method": {"name": "r²SCAN with spin–orbit coupling", "program": "dft", "known_error": "In our tests on 11 semiconductors with no atom heavier than tellurium, r²SCAN's split-off energies were typically 5% under the measured ones (in Carrier and Wei, arXiv:cond-mat/0403409), while its gaps are usually too narrow, and its spin splittings have had only one test against measurement (Sakano et al., arXiv:1205.3005)."}, "notes": ["The bands, and so the gap, were made self-consistent with spin–orbit coupling, with no atom moved.", "The crystal has an inversion, which with time reversal keeps every level twofold, so no band's spins are split.", "Coordinates of k are in the reciprocal axes of the conventional cell.", "The remaining notes are on the crystal's structure and ground state.", "In our tests on compounds of Rh, Ir, Pd, Pt or Au with oxygen or a halogen, the gap in r²SCAN was typically 30 to 50% narrower than HSE06's, which may itself be too wide."], "caution": "Some of these results are doubtful; see the notes after them.", "values": {"r²SCAN_gap_without_the_coupling_eV": 1.6, "r²SCAN_gap_with_the_coupling_eV": 1.6, "valence_top_at": "Γ", "conduction_bottom_at": "zone-boundary point k = (0, 0, 1)", "valence_spin_splitting_meV": 0, "valence_spin_splitting_coefficient_α_eV_Å": 0, "conduction_spin_splitting_meV": 0, "conduction_spin_splitting_coefficient_α_eV_Å": 0}, "structure": {"cell": {"a": 8.67, "c": 10.155}, "sites": [["Y", "4a", 0, 0, 0.25], ["Pd", "8h", 0.1661, 0.6661, 0], ["F", "4d", 0, 0.5, 0], ["F", "8h", 0.3153, 0.8153, 0], ["F", "32m", 0.0613, 0.2172, 0.3661]], "relaxed_in": "r²SCAN", "starting_structure": "a calculated one from the Alexandria database"}, "ground_state": {"method": "r²SCAN", "program": "dft", "energy_above_hull_meV_per_atom": 52, "magnetic_order": "none"}, "notes_on_the_results": {"notes": ["Without the coupling, the valence edge at Γ has three levels within 172 meV. With it, the second pair of levels there lies 137 meV lower than the first, and the third 212 meV lower. The closest fit to one threefold level has a split-off energy of 92 meV. That doesn't count as a value, since without the coupling another level lies only 255 meV beyond them, and may be among those pairs.", "Without the coupling, the conduction edge isn't a threefold level that lies clear of the other bands, so it gets no split-off energy."]}, "run_times": {"this_property": ["r²SCAN+SOC single point with band energies (28 atoms, 3×3×3 k-mesh, with a search for the band edges over many further k-points): 18 s on 16 vCPUs (AMD EPYC)."]}}